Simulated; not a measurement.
{"formula": "La4SnGe", "space_group": "P2_1/m", "property": "magnetic ground state among collinear orders", "method": {"name": "r²SCAN", "program": "dft", "known_error": "On metals with no moment on V to Ni or in an f shell in our tests, it told rightly whether a magnet has a net moment or is an antiferromagnet in 4 of 7, gave moments to 7 of 18 that have no magnetic order, and made weak magnets' moments several times too large. Its competing phases and elements may have used any of our builds. Put on one zero, their energies agreed within 0.13 meV per atom in nine of ten, but about one magnetic run in fifty ended in another state."}, "notes": ["The moments are spins alone, and a site's is that within a sphere whose radius is about 0.4 of its atom's shortest bond.", "A label such as La1 counts that element's sites, in the structure's order.", "The values with spin–orbit coupling rest on a further run, with no atom moved and the spins started along c. All the others leave it out.", "r²SCAN can give a metal moments that are too large, or that the real one lacks, and can choose the wrong order."], "caution": "Some of these results are doubtful; see the notes after them.", "values": {"magnetic_order": "antiferromagnetic", "kind_of_order_is_decided_in_this_method": false, "net_moment_μB_per_formula_unit": 0.0, "site_moments_μB": {"La1": [0.15, -0.15], "La2": [0.23, -0.23], "La3": [0.08, -0.08]}, "with_spin_orbit": {"sizes_of_spin_moments_μB": {"La": {"from": 0.09, "to": 0.23}}}, "without_it_on_the_same_k_points": {"sizes_of_spin_moments_μB": {"La": {"from": 0.09, "to": 0.23}}}, "list_of_orders": [{"order": "the ground state's order (spins opposed in none of the La1–La1 pairs at 4.06 Å and all of the La2–La2 pairs at 5.12 Å)", "energy_meV_per_magnetic_atom": -6.3}, {"order": "parallel spins (0.1 μB on La)", "energy_meV_per_magnetic_atom": -4.1}, {"order": "parallel spins (0.2 μB on only 3/8 of the La)", "energy_meV_per_magnetic_atom": -1.8}, {"order": "parallel spins", "energy_meV_per_magnetic_atom": 0}]}, "structure": {"cell": {"a": 6.026, "b": 7.012, "c": 9.18, "beta": 101.34}, "sites": [["La", "2e", 0.1648, 0.25, 0.05], ["La", "2e", 0.7908, 0.25, 0.631], ["La", "4f", 0.3203, 0.5253, 0.7414], ["Sn", "2e", 0.2264, 0.25, 0.4166], ["Ge", "2e", 0.6565, 0.25, 0.9485]], "relaxed_in": "r²SCAN", "starting_structure": "a calculated one from the Alexandria database"}, "ground_state": {"method": "r²SCAN", "program": "dft", "energy_above_hull_meV_per_atom": 70}, "notes_on_the_results": {"notes": ["By their coarse meshes of k-points, the list's energies can be several meV off.", "The magnetic order is undecided, since the lowest states are too close to rank with confidence. One of them has a net moment of 0.6 μB per formula unit, and the values are for another. Spins are parallel out to 4.54 Å, and opposed in all of the La2–La2 pairs at 5.18 Å and in none at 5.20 Å. The spins form (1 0 −1) layers 1.5 to 4.0 Å apart, two up and two down.", "This is the lowest state found from 50 collinear starts. The list's distances and energies, per magnetic atom, are from rougher runs with fewer k-points, on the structure relaxed from parallel spins. With the two compared states relaxed and with the full k-points, this state lies 8.8 meV per magnetic atom below the state that is the list's zero. The list leaves out further states, from −1.0 up. The atoms that count as magnetic here are half of the La."]}}